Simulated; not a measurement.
{"material": "Fm-3m ZrN(100) on R32 Ni₃S₂(10-11)", "family": "joints between two conductors", "design": {"substrate": "Ni3S2", "film": "ZrN", "fit": 1}, "method": "One abrupt interface between two stoichiometric slabs in vacuum, at 0 K, with the film strained to the substrate. Indices are on the axes of each space group's standard setting. Each crystal was relaxed beforehand in r²SCAN+rVV10 in VASP. The learned potential PET-MAD ranked its faces and endings, and with D3 chose the arrangement, and but for magnetic metals and some other magnets set the film's thinning and inner displacements and each slab's far face, which DFT holds as they are. r²SCAN+rVV10 in our DFT code (PAW, 480 eV, dipole correction) relaxed up to 6 Å on each side of the interface, and the same atoms of each slab alone, for up to three pairs of endings. The values are those of the pair with the highest work of separation less the cost of its two cuts, which is the potential's less what the bare slabs gain in DFT.", "check_against_measurements": {"summary": "The works were compared with published values for 30 pairs. The 6 pairs of solid elements, whose values rest on estimated surface energies, were 0.27 J/m² off (root mean square), but the 24 of a metal on a carbide, nitride or boride, mostly measured as liquid drops and then raised by 28% (the median by which the solid metals' calculated surface energies exceed their liquids' measured surface tensions), were 1.3 J/m² too high on average, and their differences hardly beat predicting none (1.15 against 1.26 J/m²). The work functions of 41 faces, nearly all of elements, were 0.31 eV off, and 0.11 eV too low on average. Works between other compounds, and the distance, are unchecked. About a fifth of the library was added after this comparison: most of its magnets, ordered alloys and semimetals, every crystal of over 24 atoms, and those with Pr, Nd or a noble gas.", "properties": {"work of separation": {"bar": "missed, with an error in a change of 1.18 J/m², against a bar of 0.45 and 1.44 for predicting no change", "least_change_taken_as_resolved": "1.45 J/m²"}, "contact potential": {"bar": "missed, with an error in a change of 0.41 eV, against a bar of 0.30 and 0.82 for predicting no change", "least_change_taken_as_resolved": "0.45 eV"}}}, "warnings": ["Nothing tests how far the two crystals would react in time, or whether this interface could be grown. Other faces, endings or oxygen contents can give very different values."], "substrate": {"formula": "Ni3S2", "space_group": "R32", "lattice_lengths_A": [5.659, 5.659, 7.032], "face": "(10-11)", "cells_in_the_ending": 1, "outer_planes_before_relaxing": "NiS, Ni at 1.0 Å, NiS at 2.0 Å", "on_the_relaxed_bare_face": "each element's outermost atom lies at a depth of 0.0 Å for S and 0.1 Å for Ni", "bare_work_function_eV": 4.7}, "film": {"formula": "ZrN", "space_group": "Fm-3m", "lattice_lengths_A": [4.58, 4.58, 4.58], "face": "(100)", "cells_in_the_ending": 1, "outer_planes_before_relaxing": "ZrN, ZrN at 2.3 Å", "on_the_relaxed_bare_face": "each element's outermost atom lies at a depth of 0.0 Å for N and 0.2 Å for Zr", "note": "The lattice lengths are the unstrained crystal's, and the bare levels the strained film's.", "bare_work_function_eV": 2.09}, "fit": "8 cells of ZrN(100) on 5 of Ni₃S₂(10-11), with [010] along [2-31-1], in 80.9 Å² and 171 atoms; the film is strained by −1.4% and −2.3% in the plane and +0.8% along its normal", "values": {"work_of_separation_J_per_m2": 2.03, "shortest_distance_across_A": 1.95, "contact_potential_eV": -2.61}, "standard_errors": {}, "definitions": {"work_of_separation_J_per_m2": "The energy to part the interface into two relaxed slabs, with the film still strained.", "shortest_distance_across_A": "The shortest distance between an atom of the substrate and one of the film.", "contact_potential_eV": "The film's work function less the substrate's, on the bare faces that join."}, "search": ["the learned potential PET-MAD, with D3's dispersion, relaxed 32 placings, and has a work of separation of 1.83 J/m² for this one", "Ni₃S₂ ends, before relaxing and in one cell of its face, in NiS, Ni at 1.0 Å, NiS at 2.0 Å", "ZrN ends, before relaxing and in one cell of its face, in ZrN, ZrN at 2.3 Å"], "other_endings": [], "bonding": "shortest distance across 1.95 Å (N–Ni, the film's atom first); contacts within 1.17 times their covalent radii and 0.7 Å of both atoms' shortest: N–Ni 2.5 per nm² at 1.95–2.04 Å, Zr–S 8.7 per nm² at 2.55–2.80 Å, Zr–Ni 11.1 per nm² at 2.56–3.12 Å", "structure": {"cell_A": [[-8.004, 4.021, 0.0], [-4.099, -8.042, 0.0], [0.0, 0.0, 38.4]], "symbols": "Ni S Ni S Ni Ni S Ni S Ni Ni S Ni S Ni Ni S Ni S Ni Ni S Ni S Ni Ni S Ni S Ni Ni S Ni S Ni Ni S Ni S Ni Ni S Ni S Ni Ni S Ni S Ni Ni S Ni S Ni Ni S Ni S Ni Ni S Ni S Ni Ni S Ni S Ni Ni S Ni S Ni Zr N Zr N Zr N Zr N Zr N Zr N Zr N Zr N Zr N Zr N Zr N Zr N Zr N Zr N Zr N Zr N Zr N Zr N Zr N Zr N Zr N Zr N Zr N Zr N Zr N Zr N Zr N Zr N Zr N Zr N Zr N Zr N Zr N Zr N Zr N Zr N Zr N Zr N Zr N Zr N Zr N Zr N Zr N Zr N Zr N Zr N Zr N Zr N", "substrate_atoms": 75, "positions_from_the_learned_potential_A": [[-5.07, -3.8, 7.24], [-7.07, -2.97, 7.1], [-6.98, -0.95, 8.1], [-4.96, -0.92, 9.13], [-7.96, -2.91, 9.19], [-5.03, -3.98, 11.13], [-7.02, -2.98, 11.17], [-6.99, -0.99, 12.15], [-5.01, -0.98, 13.12], [-8.03, -2.97, 13.2], [-5.11, -3.87, 15.19], [-7.14, -2.97, 15.31], [-7.21, -1.07, 16.52], [-5.12, -0.87, 17.2], [-4.45, -2.96, 17.65], [-5.03, 0.22, 7.24], [-7.03, 1.05, 7.1], [-6.94, 3.07, 8.1], [-9.02, -4.94, 9.13], [-7.92, 1.11, 9.19], [-4.99, 0.04, 11.13], [-6.98, 1.04, 11.17], [-6.95, 3.03, 12.15], [-9.04, -4.99, 13.14], [-8.0, 1.04, 13.17], [-5.12, -0.07, 15.12], [-7.11, 0.93, 15.2], [-7.0, 2.96, 16.14], [-9.09, -5.13, 17.07], [-4.04, 1.0, 17.08], [-9.05, 0.22, 7.24], [-3.05, -2.97, 7.1], [-2.96, -0.95, 8.1], [-0.94, -0.92, 9.13], [-3.94, -2.91, 9.19], [-9.01, 0.04, 11.13], [-2.99, -2.98, 11.17], [-2.97, -0.99, 12.15], [-0.97, -0.98, 13.11], [-4.04, -2.96, 13.16], [-9.12, 0.01, 15.07], [-3.07, -2.94, 15.14], [-3.02, -1.1, 16.4], [-0.95, -0.82, 17.21], [-8.33, 1.11, 17.15], [-1.01, 0.22, 7.24], [-3.01, 1.05, 7.1], [-7.02, -4.97, 8.1], [-5.0, -4.94, 9.13], [-3.9, 1.11, 9.19], [-0.97, 0.04, 11.13], [-2.95, 1.04, 11.17], [-7.03, -5.01, 12.15], [-5.04, -4.96, 13.16], [-4.0, 1.03, 13.18], [-1.04, -0.06, 15.09], [-3.01, 0.9, 15.14], [-7.06, -5.09, 16.1], [-5.11, -5.08, 17.07], [-4.04, -6.94, 16.99], [-9.09, -3.8, 7.24], [-11.09, -2.97, 7.1], [-3.0, -4.97, 8.1], [-8.98, -0.92, 9.13], [-3.98, -6.93, 9.19], [-9.05, -3.98, 11.13], [-11.04, -2.98, 11.17], [-3.01, -5.01, 12.15], [-9.01, -0.98, 13.12], [-4.07, -6.99, 13.17], [-9.09, -4.0, 15.16], [-11.04, -3.02, 15.1], [-3.12, -4.87, 16.16], [-9.31, -0.86, 17.27], [-7.72, -3.34, 17.72], [-4.53, -2.53, 31.08], [-6.53, -1.53, 31.3], [-5.56, -4.54, 28.88], [-4.53, -2.53, 28.91], [-4.53, -2.53, 26.59], [-2.53, -3.54, 26.59], [-5.56, -4.54, 24.28], [-4.53, -2.53, 24.28], [-4.53, -2.54, 21.96], [-5.55, -4.54, 21.89], [-5.53, -4.58, 19.57], [-4.5, -2.57, 19.67], [-8.53, -0.52, 31.08], [-2.53, -3.54, 31.3], [-9.56, -2.53, 28.88], [-8.53, -0.52, 28.91], [-8.53, -0.52, 26.59], [-6.53, -1.53, 26.59], [-9.56, -2.53, 24.28], [-8.53, -0.52, 24.28], [-8.53, -0.53, 22.0], [-9.55, -2.53, 21.87], [-9.6, -2.5, 19.56], [-8.47, -0.53, 19.88], [-1.5, -1.53, 31.08], [-3.5, -0.52, 31.3], [-2.53, -3.54, 28.88], [-1.5, -1.53, 28.91], [-1.5, -1.53, 26.59], [-7.51, 1.49, 26.59], [-2.53, -3.54, 24.28], [-1.5, -1.53, 24.28], [-1.53, -1.53, 22.0], [-2.53, -3.54, 21.88], [-2.43, -3.56, 19.43], [-1.57, -1.55, 19.84], [-6.58, -6.55, 31.08], [-8.58, -5.55, 31.3], [-3.51, -0.52, 28.88], [-6.58, -6.55, 28.91], [-6.58, -6.55, 26.59], [-4.58, -7.56, 26.59], [-3.51, -0.52, 24.28], [-6.58, -6.55, 24.28], [-6.6, -6.56, 21.98], [-3.52, -0.52, 21.88], [-3.54, -0.52, 19.41], [-6.58, -6.57, 19.71], [-5.51, 0.48, 31.08], [-7.51, 1.49, 31.3], [-6.53, -1.53, 28.88], [-5.51, 0.48, 28.91], [-5.51, 0.48, 26.59], [-3.51, -0.52, 26.59], [-6.53, -1.53, 24.28], [-5.51, 0.48, 24.28], [-5.5, 0.48, 21.99], [-6.51, -1.54, 21.87], [-6.53, -1.47, 19.42], [-5.55, 0.53, 19.81], [-10.58, -4.54, 31.08], [-4.58, -7.56, 31.3], [-7.51, 1.49, 28.88], [-10.58, -4.54, 28.91], [-10.58, -4.54, 26.59], [-8.58, -5.55, 26.59], [-7.51, 1.49, 24.28], [-10.58, -4.54, 24.28], [-10.58, -4.53, 21.99], [-7.52, 1.5, 21.92], [-7.51, 1.52, 19.65], [-10.6, -4.53, 19.76], [-3.55, -5.55, 31.08], [-5.55, -4.54, 31.3], [-4.58, -7.56, 28.88], [-3.55, -5.55, 28.91], [-3.55, -5.55, 26.59], [-9.56, -2.53, 26.59], [-4.58, -7.56, 24.28], [-3.55, -5.55, 24.28], [-3.55, -5.54, 21.98], [-4.58, -7.56, 21.91], [-4.62, -7.61, 19.6], [-3.54, -5.55, 19.77], [-7.56, -3.54, 31.08], [-9.56, -2.53, 31.3], [-8.58, -5.55, 28.88], [-7.56, -3.54, 28.91], [-7.56, -3.54, 26.59], [-5.56, -4.54, 26.59], [-8.58, -5.55, 24.28], [-7.56, -3.54, 24.28], [-7.55, -3.53, 21.96], [-8.58, -5.54, 21.89], [-8.6, -5.56, 19.52], [-7.55, -3.52, 19.67]], "relaxed_positions_A": [[-5.07, -3.8, 7.24], [-7.07, -2.97, 7.1], [-6.98, -0.95, 8.1], [-4.96, -0.92, 9.13], [-7.96, -2.91, 9.19], [-5.03, -3.98, 11.13], [-7.02, -2.98, 11.17], [-6.99, -0.99, 12.15], [-5.01, -0.98, 13.12], [-8.03, -2.97, 13.21], [-5.1, -3.87, 15.22], [-7.12, -2.96, 15.32], [-7.21, -1.05, 16.56], [-5.1, -0.86, 17.18], [-4.36, -2.93, 17.69], [-5.03, 0.22, 7.24], [-7.03, 1.05, 7.1], [-6.94, 3.07, 8.1], [-9.02, -4.94, 9.13], [-7.92, 1.11, 9.19], [-4.99, 0.04, 11.13], [-6.98, 1.04, 11.17], [-6.95, 3.03, 12.15], [-9.04, -4.98, 13.14], [-8.01, 1.04, 13.17], [-5.11, -0.03, 15.1], [-7.11, 0.96, 15.2], [-7.0, 2.98, 16.16], [-9.1, -5.11, 17.08], [-4.05, 1.03, 17.07], [-9.05, 0.22, 7.24], [-3.05, -2.97, 7.1], [-2.96, -0.95, 8.1], [-0.94, -0.92, 9.13], [-3.94, -2.91, 9.19], [-9.01, 0.04, 11.13], [-2.99, -2.98, 11.17], [-2.97, -0.99, 12.15], [-0.97, -0.98, 13.11], [-4.03, -2.96, 13.17], [-9.12, 0.01, 15.1], [-3.07, -2.95, 15.16], [-3.01, -1.09, 16.39], [-0.98, -0.8, 17.23], [-8.31, 1.15, 17.18], [-1.01, 0.22, 7.24], [-3.01, 1.05, 7.1], [-7.02, -4.97, 8.1], [-5.0, -4.94, 9.13], [-3.9, 1.11, 9.19], [-0.97, 0.04, 11.13], [-2.95, 1.04, 11.17], [-7.03, -5.01, 12.15], [-5.03, -4.96, 13.16], [-3.99, 1.04, 13.17], [-1.02, -0.02, 15.1], [-3.0, 0.94, 15.12], [-7.04, -5.08, 16.13], [-5.1, -5.07, 17.11], [-4.05, -6.95, 17.01], [-9.09, -3.8, 7.24], [-11.09, -2.97, 7.1], [-3.0, -4.97, 8.1], [-8.98, -0.92, 9.13], [-3.98, -6.93, 9.19], [-9.05, -3.98, 11.13], [-11.04, -2.98, 11.17], [-3.01, -5.01, 12.15], [-9.01, -0.99, 13.12], [-4.06, -6.99, 13.17], [-9.07, -3.98, 15.18], [-11.03, -3.0, 15.1], [-3.11, -4.91, 16.18], [-9.28, -0.82, 17.27], [-7.74, -3.36, 17.77], [-4.49, -2.51, 31.11], [-6.49, -1.5, 31.33], [-5.51, -4.52, 28.91], [-4.49, -2.51, 28.94], [-4.49, -2.51, 26.62], [-2.49, -3.51, 26.62], [-5.51, -4.52, 24.32], [-4.49, -2.51, 24.32], [-4.48, -2.51, 21.97], [-5.51, -4.52, 21.91], [-5.49, -4.53, 19.58], [-4.45, -2.54, 19.69], [-8.49, -0.5, 31.11], [-2.48, -3.51, 31.33], [-9.52, -2.51, 28.91], [-8.49, -0.5, 28.94], [-8.49, -0.5, 26.62], [-6.49, -1.5, 26.62], [-9.51, -2.51, 24.32], [-8.49, -0.5, 24.32], [-8.48, -0.5, 22.01], [-9.52, -2.52, 21.89], [-9.56, -2.47, 19.52], [-8.43, -0.51, 19.89], [-1.46, -1.5, 31.11], [-3.46, -0.5, 31.33], [-2.49, -3.52, 28.91], [-1.46, -1.5, 28.94], [-1.46, -1.5, 26.62], [-7.46, 1.51, 26.62], [-2.49, -3.51, 24.32], [-1.46, -1.5, 24.32], [-1.49, -1.51, 22.0], [-2.48, -3.52, 21.92], [-2.39, -3.53, 19.42], [-1.52, -1.54, 19.87], [-6.54, -6.53, 31.11], [-8.54, -5.52, 31.33], [-3.46, -0.5, 28.91], [-6.54, -6.53, 28.94], [-6.54, -6.53, 26.62], [-4.54, -7.54, 26.62], [-3.46, -0.5, 24.32], [-6.54, -6.53, 24.32], [-6.56, -6.54, 22.0], [-3.47, -0.5, 21.91], [-3.48, -0.49, 19.33], [-6.54, -6.55, 19.77], [-5.46, 0.51, 31.11], [-7.46, 1.51, 31.33], [-6.49, -1.5, 28.91], [-5.46, 0.51, 28.94], [-5.46, 0.51, 26.62], [-3.46, -0.5, 26.62], [-6.49, -1.5, 24.32], [-5.46, 0.51, 24.32], [-5.46, 0.49, 21.99], [-6.48, -1.51, 21.9], [-6.47, -1.46, 19.42], [-5.5, 0.54, 19.82], [-10.54, -4.52, 31.11], [-4.53, -7.53, 31.33], [-7.47, 1.51, 28.91], [-10.54, -4.52, 28.94], [-10.54, -4.52, 26.62], [-8.54, -5.52, 26.62], [-7.46, 1.51, 24.32], [-10.54, -4.52, 24.32], [-10.54, -4.51, 22.0], [-7.47, 1.52, 21.93], [-7.46, 1.53, 19.56], [-10.56, -4.51, 19.79], [-3.51, -5.52, 31.11], [-5.51, -4.52, 31.33], [-4.54, -7.54, 28.91], [-3.51, -5.53, 28.94], [-3.51, -5.52, 26.62], [-9.51, -2.51, 26.62], [-4.54, -7.54, 24.32], [-3.51, -5.52, 24.32], [-3.51, -5.52, 22.0], [-4.54, -7.53, 21.92], [-4.57, -7.56, 19.58], [-3.49, -5.51, 19.82], [-7.51, -3.51, 31.11], [-9.51, -2.51, 31.33], [-8.54, -5.53, 28.91], [-7.51, -3.51, 28.94], [-7.51, -3.51, 26.62], [-5.51, -4.52, 26.62], [-8.54, -5.52, 24.32], [-7.51, -3.51, 24.32], [-7.5, -3.5, 21.96], [-8.54, -5.52, 21.91], [-8.55, -5.54, 19.53], [-7.5, -3.49, 19.7]], "largest_force_eV_per_A": 0.057}, "run_times": ["structure search with the learned potential PET-MAD and D3 (171 atoms): 180 s on 16 vCPUs (AMD EPYC).", "r²SCAN+rVV10 relaxation of a slab in our DFT code, 3 runs (75 to 171 atoms): 82 to 346 s each on 16 vCPUs (AMD EPYC).", "r²SCAN+rVV10 single point of a slab in our DFT code, 3 runs (75 to 171 atoms): 71 to 408 s each on 16 vCPUs (AMD EPYC)."]}